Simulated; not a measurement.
{"formula": "LaRh3Pd2", "space_group": "P6/mmm", "property": "magnetic ground state among collinear orders", "method": {"name": "r²SCAN", "program": "dft", "known_error": "On metals with no moment on V to Ni or in an f shell in our tests, it told rightly whether a magnet has a net moment or is an antiferromagnet in 4 of 7, gave moments to 7 of 18 that have no magnetic order, and made weak magnets' moments several times too large. Its competing phases and elements may have used any of our builds. Put on one zero, their energies agreed within 0.13 meV per atom in nine of ten, but about one magnetic run in fifty ended in another state."}, "notes": ["The moments are spins alone, and a site's is that within a sphere whose radius is about 0.4 of its atom's shortest bond."], "caution": "Some of these results are doubtful; see the notes after them.", "values": {"magnetic_order": "antiferromagnetic", "kind_of_order_is_decided_in_this_method": false, "net_moment_μB_per_formula_unit": 0.0, "site_moments_μB": {"Rh": [0.21, -0.21]}, "list_of_orders": [{"order": "the ground state's order (spins opposed in all of the Rh–Rh pairs at 4.35 Å)", "energy_meV_per_magnetic_atom": -1.0}, {"order": "no moments", "energy_meV_per_magnetic_atom": 0}]}, "structure": {"cell": {"a": 5.3, "c": 4.362}, "sites": [["La", "1a", 0, 0, 0], ["Rh", "3g", 0.5, 0, 0.5], ["Pd", "2c", "1/3", "2/3", 0]], "relaxed_in": "r²SCAN", "starting_structure": "a calculated one from the Alexandria database"}, "ground_state": {"method": "r²SCAN", "program": "dft", "energy_above_hull_meV_per_atom": 62}, "notes_on_the_results": {"notes": ["By their coarse meshes of k-points, the list's energies can be several meV off.", "The magnetic order is undecided, since the lowest states are too close to rank with confidence. The values are for one of them. Spins are parallel out to 2.65 Å, and opposed in all of the Rh–Rh pairs at 4.36 Å and in none at 4.59 Å. The spins form alternating (001) layers, 4.4 Å apart. Only some starts reach its moments, and DFT often gives such a metal moments that the real one lacks, so this one's may not be real.", "This is the lowest state found from eight collinear starts. The list's distances and energies, per Rh, are from rougher runs with fewer k-points, on the structure relaxed from parallel spins. With the two compared states relaxed and with the full k-points, this state lies 0.5 meV per Rh below the state without moments."]}}